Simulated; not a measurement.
{"formula": "Sr2CoPtN", "space_group": "P4/mmm", "property": "Bader charges", "method": {"name": "r²SCAN, with Bader's analysis of the density", "program": "our DFT code", "known_error": "In our tests on over 100 crystals, our DFT code's and VASP's mean charges of an element differed by 0.01 e in the median, and by about 0.3 e at most, in perchlorates, where our DFT code's match a calculation with all the electrons."}, "notes": ["A Bader charge is not an oxidation state: in a salt it's usually smaller, and in an alloy it also counts how the atoms share the space.", "Our own script averages the atoms' charges, and gives any maximum of the density on a bond between two like atoms of a non-metal or metalloid to those atoms.", "Electrons between the atoms, as in an electride, count as an atom's unless the density has a maximum there.", "The values leave out spin–orbit coupling.", "The remaining notes are on the crystal's structure and ground state.", "r²SCAN can give a metal moments that are too large, or that the real one lacks, and can choose the wrong order."], "caution": "The crystal's structure or ground state is in some doubt; see the notes after the results.", "values": {"mean_charges_e": {"Sr": 1.39, "Co": 0.24, "Pt": -1.47, "N": -1.56}, "mean_basin_volumes_Å3": {"Sr": 17.7, "Co": 17.6, "Pt": 33.8, "N": 14.1}}, "structure": {"cell": {"a": 5.331, "c": 3.557}, "sites": [["Sr", "2e", 0, 0.5, 0.5], ["Co", "1a", 0, 0, 0], ["Pt", "1c", 0.5, 0.5, 0], ["N", "1b", 0, 0, 0.5]], "relaxed_in": "r²SCAN", "starting_structure": "a calculated one from the Alexandria database"}, "ground_state": {"method": "r²SCAN", "program": "our DFT code", "energy_above_hull_meV_per_atom": 52, "magnetic_order": "antiferromagnetic"}, "notes_on_the_results": {"notes": ["The remaining notes are on the crystal's structure and ground state.", "The ground state's bands, in r²SCAN, touch or overlap only slightly, and that functional can close a real gap.", "Spin–orbit coupling takes the ground state's density of states at the Fermi level from 0.03 to 0.08 per eV per atom."]}, "run_times": {"this_property": ["Our DFT code, r²SCAN single point with Bader charges (10 atoms, 504 k-points, spin-polarised): 26 s on 16 vCPUs (AMD EPYC)."]}}